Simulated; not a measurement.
{"material": "amorphous Nb₅₈Zr₄₂ oxide", "family": "optical oxide films and glasses", "design": {"base": "Nb", "second": "Zr", "second_percent": 42, "third": null, "third_percent": 0, "fourth": null, "fourth_percent": 0}, "nominal_atomic_percent": {"Nb": 17.63, "O": 69.6, "Zr": 12.77}, "method": "One cell of this glass, which learned potentials quenched from the melt and DFT then relaxed. One cell's values scatter about the glass's. Springs kept the hot anions from pairing. So fast a quench leaves more disorder than a real glass has, and the composition may really crystallise or unmix. VASP then calculated the cells in r²SCAN+rVV10 at one k-point, without spin. A cell counts as relaxed if no force is over 0.15 eV/Å. A learned potential proposes how the ions follow a strain or a field, and directions in which it slides are pinned. That can leave one cell's modulus a fifth too high. The moduli are Voigt's averages, an upper bound. Neighbours are counted within 1.32 times the cation's usual distance to its three nearest anions, and their means are over the cations. The mean bond length averages each kind of bond's median. The formation energy is from the elements' crystals and molecules, whose runs had their own cutoff and k-meshes, with no correction. The electrons' responses are plain r²SCAN's. The spectrum is of independent electrons on a finer mesh, with the empty bands raised by HSE06's shift. Tauc's line is fitted where α is 30,000 to 200,000 per cm, and no gap is given where it ends well below the cells' lowest transitions. The index is at 633 nm, from ε∞ in a finite field, with that spectrum's dispersion.", "check_against_measurements": {"summary": "Against measurements on dense films and bulk glasses of oxides and oxynitrides, this method's mean error, and its root-mean-square error in a change, were: density 1% low and 5% (45 cases); Young's modulus 18% low and 21% (29 cases); index 1% high and 3% (34 cases); dielectric constant κ 3% low and 37% (76 cases); Tauc gap 13% low and 23% (31 cases, and 1 with no value). Over amorphous materials of all sorts, they were 1% high and 2% for 50 bond lengths, and 1% high and 13% for 53 coordination numbers. No formation energy or thermal conductivity was compared.", "properties": {"density": {"bar": "met", "least_change_taken_as_resolved": "12%"}, "Young's modulus": {"bar": "missed, with an error in a change of 21% (23% among films), against a bar of 11% and 64% for predicting no change", "least_change_taken_as_resolved": "26%"}, "refractive index": {"bar": "missed, with an error in a change of 4.1% among films, against a bar of 3.5% and 19% for predicting no change", "least_change_taken_as_resolved": "7%"}, "dielectric constant κ": {"bar": "missed, with an error in a change of 37% (45% among films), against a bar of 15% and 90% for predicting no change", "least_change_taken_as_resolved": "57%"}, "Tauc gap": {"bar": "missed, with an error in a change of 23%, against a bar of 9% and 39% for predicting no change", "least_change_taken_as_resolved": "26%"}, "mean bond length": {"bar": "missed, with an error in a change of 2.7% among films, against a bar of 2% and 22% for predicting no change", "least_change_taken_as_resolved": "4%"}, "mean coordination number": {"bar": "missed, with an error in a change of 13% (15% among films), against a bar of 10% and 69% for predicting no change", "least_change_taken_as_resolved": "17%"}}}, "known_limit": "In the comparison with measurements, five of nine films with much La or Zr had a calculated κ of 1.6 to 1.8 times the measured one, though two of LaLuO₃ had a third too little. So a rise in κ that comes from adding either may not be real.", "atoms_in_the_cell": {"Nb": 18, "O": 71, "Zr": 13}, "density_g_per_cm3": 4.684, "youngs_modulus_gpa": 80.014, "mean_coordination": 6.032, "mean_bond_length_angstrom": 2.043, "formation_energy_ev_per_atom": -3.164, "bulk_modulus_gpa": 78.073, "shear_modulus_gpa": 30.099, "failures": [], "structure_from_the_learned_potential": {"cubic_cell_side_angstrom": 11.238, "positions_angstrom": {"Nb": [[1.2, 5.586, 2.148], [0.866, 2.744, 6.691], [2.742, 10.307, 7.454], [4.054, 7.203, 1.315], [7.015, 2.142, 8.176], [6.172, 10.936, 9.999], [2.41, 5.815, 5.667], [10.809, 7.738, 10.626], [7.732, 8.509, 4.867], [7.596, 6.12, 7.284], [9.367, 0.564, 6.013], [4.1, 8.955, 4.507], [6.646, 5.187, 1.619], [5.951, 4.764, 9.525], [0.297, 1.378, 1.824], [1.553, 2.212, 9.681], [9.51, 8.93, 8.128], [2.7, 9.9, 10.449]], "O": [[9.957, 2.172, 2.409], [3.99, 8.732, 2.366], [6.673, 1.517, 2.867], [6.835, 1.718, 10.191], [2.176, 7.194, 2.4], [5.229, 3.2, 8.463], [0.209, 10.819, 1.935], [3.713, 6.872, 4.831], [6.147, 2.04, 6.391], [10.027, 10.327, 5.043], [9.136, 8.006, 0.571], [2.689, 6.094, 7.466], [2.472, 8.68, 8.714], [7.357, 5.395, 10.948], [4.903, 10.518, 4.139], [9.661, 7.596, 4.773], [4.435, 10.334, 9.623], [8.155, 8.72, 3.117], [1.736, 3.826, 1.6], [3.291, 2.082, 10.49], [0.927, 6.92, 5.312], [9.347, 5.557, 7.121], [1.278, 10.332, 6.428], [11.222, 8.613, 3.032], [7.581, 6.365, 5.289], [6.517, 0.279, 8.21], [8.654, 1.927, 7.404], [4.189, 2.761, 1.834], [8.067, 6.071, 2.291], [7.52, 3.415, 1.435], [5.813, 0.088, 0.58], [0.621, 6.626, 9.588], [2.465, 2.843, 7.868], [3.924, 4.352, 5.373], [2.005, 4.843, 3.838], [2.221, 2.363, 5.458], [1.967, 11.174, 9.237], [3.709, 0.585, 7.063], [1.201, 8.757, 0.098], [3.847, 9.153, 6.352], [7.485, 4.24, 8.447], [6.572, 4.35, 3.592], [9.178, 7.296, 9.374], [3.712, 8.059, 10.845], [7.961, 8.087, 7.095], [0.147, 2.094, 8.338], [10.88, 1.587, 5.737], [6.492, 6.622, 8.962], [10.563, 9.383, 9.674], [1.705, 1.594, 3.002], [5.954, 7.145, 0.791], [4.811, 5.7, 2.403], [10.827, 5.716, 3.221], [11.128, 6.57, 0.99], [0.605, 4.541, 6.23], [0.518, 1.631, 11.212], [2.182, 9.371, 4.169], [10.812, 8.389, 7.043], [8.226, 1.42, 4.77], [2.691, 5.911, 0.453], [2.757, 10.632, 0.881], [5.433, 3.968, 0.069], [9.172, 10.671, 7.586], [9.274, 4.072, 4.619], [5.874, 7.929, 4.504], [1.594, 3.97, 10.143], [7.258, 9.415, 10.027], [5.894, 5.378, 6.725], [4.108, 5.323, 9.66], [7.283, 10.263, 5.362], [4.481, 1.935, 4.544]], "Zr": [[3.316, 3.889, 0.154], [10.221, 5.618, 5.323], [5.964, 2.029, 1.013], [7.51, 7.482, 10.661], [0.246, 8.925, 5.107], [4.125, 2.576, 6.606], [3.028, 2.985, 3.547], [8.298, 2.958, 3.343], [1.689, 9.333, 2.148], [5.608, 5.706, 4.777], [6.164, 0.789, 4.665], [9.695, 7.396, 2.507], [2.611, 6.732, 9.428]]}}, "structure_relaxed_by_dft": {"cubic_cell_side_angstrom": 11.229, "positions_angstrom": {"Nb": [[1.191, 5.572, 2.145], [0.858, 2.712, 6.66], [2.754, 10.298, 7.454], [4.031, 7.197, 1.327], [7.006, 2.14, 8.16], [6.16, 10.905, 9.962], [2.406, 5.789, 5.664], [10.793, 7.732, 10.631], [7.75, 8.526, 4.886], [7.591, 6.12, 7.286], [9.339, 0.551, 6.009], [4.096, 8.939, 4.51], [6.624, 5.172, 1.631], [5.952, 4.776, 9.52], [0.328, 1.418, 1.82], [1.558, 2.185, 9.652], [9.495, 8.936, 8.142], [2.696, 9.896, 10.448]], "O": [[9.989, 2.226, 2.421], [3.987, 8.726, 2.383], [6.669, 1.492, 2.835], [6.807, 1.707, 10.17], [2.162, 7.191, 2.391], [5.224, 3.199, 8.446], [0.207, 10.848, 1.94], [3.699, 6.873, 4.833], [6.145, 2.03, 6.387], [9.968, 10.269, 5.057], [9.138, 8.019, 0.587], [2.666, 6.109, 7.46], [2.455, 8.684, 8.715], [7.359, 5.388, 10.933], [4.88, 10.518, 4.152], [9.656, 7.577, 4.776], [4.422, 10.319, 9.571], [8.14, 8.722, 3.126], [1.702, 3.802, 1.577], [3.312, 2.067, 10.465], [0.939, 6.922, 5.292], [9.336, 5.549, 7.119], [1.29, 10.322, 6.422], [11.207, 8.62, 3.035], [7.573, 6.384, 5.288], [6.534, 0.27, 8.187], [8.648, 1.938, 7.382], [4.195, 2.772, 1.818], [8.053, 6.077, 2.264], [7.497, 3.41, 1.425], [5.785, 0.057, 0.551], [0.62, 6.618, 9.594], [2.451, 2.837, 7.849], [3.921, 4.367, 5.38], [2.003, 4.836, 3.821], [2.226, 2.361, 5.444], [1.97, 11.177, 9.23], [3.726, 0.591, 7.054], [1.201, 8.749, 0.113], [3.849, 9.137, 6.361], [7.478, 4.242, 8.447], [6.574, 4.359, 3.586], [9.182, 7.286, 9.384], [3.71, 8.065, 10.847], [7.964, 8.091, 7.099], [0.158, 2.033, 8.305], [10.868, 1.552, 5.707], [6.499, 6.633, 8.959], [10.555, 9.384, 9.688], [1.753, 1.569, 2.994], [5.927, 7.106, 0.782], [4.805, 5.707, 2.439], [10.807, 5.703, 3.224], [11.117, 6.568, 1.001], [0.615, 4.522, 6.202], [0.536, 1.625, 11.191], [2.175, 9.372, 4.172], [10.795, 8.373, 7.057], [8.209, 1.428, 4.761], [2.699, 5.895, 0.471], [2.758, 10.645, 0.878], [5.428, 3.97, 0.061], [9.159, 10.677, 7.597], [9.249, 4.062, 4.63], [5.873, 7.939, 4.52], [1.602, 3.955, 10.113], [7.259, 9.39, 9.993], [5.894, 5.373, 6.737], [4.11, 5.33, 9.644], [7.276, 10.278, 5.386], [4.503, 1.969, 4.534]], "Zr": [[3.304, 3.87, 0.132], [10.218, 5.596, 5.321], [5.948, 2.003, 0.987], [7.511, 7.469, 10.681], [0.249, 8.913, 5.12], [4.125, 2.579, 6.609], [3.04, 2.982, 3.535], [8.301, 2.944, 3.325], [1.673, 9.358, 2.161], [5.608, 5.727, 4.773], [6.158, 0.785, 4.652], [9.685, 7.394, 2.523], [2.602, 6.734, 9.418]]}}, "run_times": ["melt and quench on the learned potential PET-MAD-S 1.6 (with VASP's single points, to correct its pressure), 6 runs (102 atoms): 8,045 to 9,606 s each on 4 vCPUs (AMD EPYC).", "r²SCAN+rVV10 relaxation in VASP, 6 runs (102 atoms): 293 to 1,374 s each on 16 vCPUs (AMD EPYC, Intel Xeon).", "r²SCAN response to a field in VASP, 4 runs (102 atoms): 1,147 to 5,376 s each on 16 vCPUs (AMD EPYC, Intel Xeon).", "r²SCAN response to a field in VASP (again, by damped steps, as the Born charges had missed their sum rule), 2 runs (102 atoms): 4,149 to 8,123 s each on 16 vCPUs (AMD EPYC, Intel Xeon).", "r²SCAN+rVV10 force constants in VASP, 4 runs (102 atoms): 280 to 1,205 s each on 16 vCPUs (AMD EPYC, Intel Xeon).", "r²SCAN+rVV10 elastic constants in VASP, 6 runs (102 atoms): 803 to 1,798 s each on 16 vCPUs (AMD EPYC, Intel Xeon).", "HSE06 levels in VASP, 4 runs (102 atoms): 254 to 416 s each on 16 vCPUs (AMD EPYC, Intel Xeon).", "r²SCAN optical spectrum in VASP, 4 runs (102 atoms): 563 to 1,286 s each on 16 vCPUs (AMD EPYC, Intel Xeon)."]}